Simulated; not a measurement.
{"formula": "NaEuCu2F8", "space_group": "I422", "property": "orbital make-up of the electronic states", "method": {"name": "r²SCAN+U (U = 3 eV on Cu), with Löwdin's projections of the states", "program": "our DFT code", "known_error": "In our tests on eleven compounds of Cr to Ni, VASP's U, which acts on other orbitals than our DFT code's, gave the d states 1 to 9 points more of the valence edge, in one made the lowest empty state another band's, and moved the d states' centre up by up to 0.4 eV and the anion's p down by up to 0.6 in the five where those were compared, while another choice of orbitals often changes a share by 10 to 60% of itself."}, "notes": ["Our DFT code projects the states on free atoms' orbitals, made orthogonal by Löwdin's method, and our own script averages over energy, so counts and shares are approximate.", "A shell's centre is the mean energy of the middle 80% of its filled states, over all its element's atoms, and its marks are the means around their 10% and 90% points. Its count includes its share of the bonds, so a formally empty shell has one too.", "What a shell has below the lowest energy that is counted, as in the 2s bands of N, O and F, is left out, so its count can be short.", "Energies are from the valence-band top, and states are counted down to −12 eV. A shell may have gaps between its marks, so its centre is a mean and needn't be a level. Weight in a distant band can pull a mark far out, and the centre too.", "The U lowers the filled states of the shell that it acts on and raises the empty ones, so these figures depend on its size.", "The shares of the highest filled and the lowest empty state are means over any states that are degenerate with them. Those within 0.3 eV can differ, since a flatter band nearby can outweigh that state.", "The rest of the states lies in shells that aren't named, such as most elements' outer s, or in no orbital, as between the atoms. Most metals' empty p shells aren't projected on, so their neighbours' counts and shares take in part of that weight.", "The d shell of Eu is wide enough to take in part of the neighbours' states, so its weight in the filled states can be too high.", "These states are calculated without spin–orbit coupling, which would split Eu 4f.", "The remaining notes are on the crystal's structure and ground state.", "r²SCAN puts Eu's filled 4f levels too high, which narrows the gap of a compound of divalent Eu or closes it, and its volume can be 5% too small. It also binds trivalent Eu too weakly, by about 0.6 eV for each Eu atom beyond its usual error, in our test against measurement.", "Beside the open 4f shell of trivalent Ce, Eu or Yb, the gap in r²SCAN+U usually opens at the 4f levels, and was 4 to 8 times too narrow in our tests on five oxides.", "r²SCAN+U can choose the wrong magnetic order, or give one to a crystal that really has none."], "caution": "The crystal's structure or ground state is in some doubt; see the notes after the results.", "structure": {"cell": {"a": 5.384, "c": 10.38}, "sites": [["Na", "2a", 0, 0, 0], ["Eu", "2b", 0, 0, 0.5], ["Cu", "4d", 0, 0.5, 0.25], ["F", "16k", 0.1744, 0.314, 0.6237]], "relaxed_in": "r²SCAN+U (U = 3 eV on Cu)", "starting_structure": "a calculated one from the Materials Project"}, "values": {"filled_shells": {"Eu 5d": {"electrons_per_atom": 0.9, "centre_eV": -3.51, "lower_mark_eV": -5.0, "upper_mark_eV": -1.8}, "Eu 4f": {"electrons_per_atom": 6.1, "centre_eV": -0.54, "lower_mark_eV": -1.6, "upper_mark_eV": 0.0}, "Cu 3d": {"electrons_per_atom": 9.1, "centre_eV": -2.79, "lower_mark_eV": -5.1, "upper_mark_eV": -1.1}, "F 2p": {"electrons_per_atom": 5.6, "centre_eV": -2.75, "lower_mark_eV": -4.5, "upper_mark_eV": -1.3}}, "shares_within_0.3_eV_of_the_valence_band_top_percent": {"Eu 4f": 88, "F 2p": 9, "Cu 3d": 1, "the rest": 1}, "shares_within_0.3_eV_of_the_conduction_band_bottom_percent": {"Eu 4f": 91, "F 2p": 7, "Cu 3d": 1, "the rest": 1}, "shares_of_the_highest_filled_state_percent": {"Eu 4f": 78, "F 2p": 17, "Cu 3d": 4, "the rest": 1}, "shares_of_the_lowest_empty_state_percent": {"Eu 4f": 94, "F 2p": 5, "the rest": 1}, "other_spins_edge_below_the_valence_band_top_eV": 0.64, "other_spins_edge_above_the_conduction_band_bottom_eV": 2.07, "top_and_bottom_have_opposite_spins": false}, "ground_state": {"method": "r²SCAN+U", "program": "our DFT code", "energy_above_hull_meV_per_atom": 0, "magnetic_order": "ferromagnetic"}, "notes_on_the_results": {"notes": ["The remaining notes are on the crystal's structure and ground state.", "Its Eu has a moment of about 6 μB, which marks it as trivalent, or nearly so. The real trivalent ion has no moment in its ground state, since its orbital moment, which is left out here, cancels its spin. r²SCAN+U also puts its one empty majority-spin 4f level at or just above the Fermi level, which closes any real gap or makes it far too narrow.", "The electrons with a U may settle in several states, and this is the lowest that a search found in this cell."]}, "run_times": {"this_property": ["Our DFT code, r²SCAN+U single point with density of states (12 atoms, 6×6×6 k-mesh, 12×12×12 k-mesh for the density of states, spin-polarised): 96 s on 16 vCPUs (Intel Xeon)."]}}